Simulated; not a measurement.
{"formula": "Nb3MnRu4", "space_group": "Pmmm", "property": "relaxed structure and formation energy", "method": {"name": "r²SCAN", "program": "dft", "known_error": "On magnetic metals in our tests, it missed measured formation enthalpies by 0.08 eV per atom and volumes by 2% on average. Its competing phases and elements may have used any of our builds. Put on one zero, their energies agreed within 0.13 meV per atom in nine of ten, but about one magnetic run in fifty ended in another state."}, "notes": ["A learned potential took the relaxation's first steps, and DFT finished it. No distortion of lower symmetry was looked for, except any that an order of spins or orbitals brings, so the crystal may be unstable against one.", "The hull is built from a list of measured and predicted phases of these elements, in the same method. Most of those were relaxed by a learned potential and then loosely by DFT, which in a few left the potential's cell as it was.", "In our tests the cohesive energies of 22 transition metals missed by 0.4 eV per atom on average, and a compound carries its elements' errors in proportion.", "The states at the Fermi level are averaged over about 0.1 eV.", "A label such as Nb1 counts that element's sites, in the structure's order.", "The formation energy is relative to bcc Nb, antiferromagnetic δ-Mn (lower in r²SCAN than its usual form) and hcp Ru.", "Our list of phases has no other structure of this formula, so none was compared.", "r²SCAN can give a metal moments that are too large, or that the real one lacks, and can choose the wrong order."], "values": {"formation_energy_eV_per_atom": -0.306, "energy_above_hull_meV_per_atom": 5, "cohesive_energy_eV_per_atom": 6.27, "band_gap_eV": 0.0, "states_at_fermi_level_per_eV_per_atom": 0.47, "unenhanced_sommerfeld_coefficient_mJ_per_K2_per_mol_of_atoms": 1.1, "density_g_per_cm3": 9.98, "volume_Å3_per_atom": 15.35, "magnetic_order": "ferrimagnetic", "kind_of_order_is_decided_in_this_method": true, "net_moment_μB_per_formula_unit": 0.13, "dimensions_of_bonding": 3, "is_polar": false, "nearest_neighbours_Å": {"Nb–Ru": 2.63, "Mn–Ru": 2.71}, "neighbours": {"Nb1": "8 Ru (4 at 2.69 and 4 at 2.71 Å) and 6 Nb (4 at 3.17 and 2 at 3.21 Å)", "Nb2": "8 Ru (2 at 2.63, 4 at 2.72 and 2 at 2.79 Å), 2 Mn at 3.02 Å and 4 Nb (2 at 3.17 and 2 at 3.21 Å)", "Mn": "8 Ru (4 at 2.71 and 4 at 2.74 Å), 4 Nb at 3.02 Å and 2 Mn at 3.21 Å", "Ru1": "8 Nb (4 at 2.71 and 4 at 2.79 Å) and 6 Ru (4 at 3.07 and 2 at 3.21 Å)", "Ru2": "4 Nb at 2.63 Å, 4 Mn at 2.71 Å and 6 Ru (4 at 3.12 and 2 at 3.21 Å)", "Ru3": "6 Nb (2 at 2.69 and 4 at 2.72 Å), 2 Mn at 2.74 Å and 6 Ru (2 at 3.07, 2 at 3.12 and 2 at 3.21 Å)"}, "lowest_mixture_of_other_formulas": [{"formula": "NbRu", "space_group": "Immm", "share_of_atoms": 0.5, "formation_energy_eV_per_atom": -0.309, "structure_is_by_analogy": true}, {"formula": "NbMnRu2", "space_group": "Fm-3m", "share_of_atoms": 0.5, "formation_energy_eV_per_atom": -0.312, "structure_is_from": "the Materials Project"}], "energy_above_that_mixture_meV_per_atom": 5}, "structure": {"cell": {"a": 3.208, "b": 4.379, "c": 8.74}, "sites": [["Nb", "1a", 0, 0, 0], ["Nb", "2r", 0, 0.5, 0.2619], ["Mn", "1c", 0, 0, 0.5], ["Ru", "1f", 0.5, 0.5, 0], ["Ru", "1h", 0.5, 0.5, 0.5], ["Ru", "2s", 0.5, 0, 0.2465]], "relaxed_in": "r²SCAN", "before_relaxation": {"source": "a calculated one from the Alexandria database", "space_group": "Pmmm", "cell": {"a": 3.28, "b": 4.363, "c": 8.739}, "sites": [["Nb", "1a", 0, 0, 0], ["Nb", "2r", 0, 0.5, 0.2627], ["Mn", "1c", 0, 0, 0.5], ["Ru", "1f", 0.5, 0.5, 0], ["Ru", "1h", 0.5, 0.5, 0.5], ["Ru", "2s", 0.5, 0, 0.2478]]}}, "run_times": {"relaxation_and_ground_state": ["The learned potential PET-OMat, first guess at the structure, which DFT may not use (8 atoms): 12 s on 4 vCPUs (AMD EPYC).", "r²SCAN single point, 8 runs (8 atoms, spin-polarised): from 19 s (80 k-points) to 53 s (432 k-points, light settings) on 4 vCPUs (AMD EPYC), summing to 4.8 min.", "r²SCAN single point, 11 runs (spin-polarised): from 10 s (16 atoms, 189 k-points, light settings) to 39 s (16 atoms, 352 k-points) on 16 vCPUs (AMD EPYC), summing to 3.6 min.", "r²SCAN relaxation, 4 runs (spin-polarised): from 22 s (8 atoms, 704 k-points, 4 steps) to 1.9 min (16 atoms, 352 k-points, 7 steps) on 16 vCPUs (AMD EPYC), summing to 3.4 min.", "r²SCAN single point with band energies (16 atoms, 352 k-points, bands at 200 k-points, spin-polarised): 66 s on 16 vCPUs (AMD EPYC).", "Together these used 2.5 vCPU-hours."]}}